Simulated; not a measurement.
{"material": "amorphous SiO₂/largely crystalline HfO₂ with an oxide layer of 50% Dy and 50% Hg", "family": "dipole layers between amorphous silica and largely crystalline hafnia", "design": {"dopant": "Hg", "codopant": "Dy", "share": 50}, "added_cations_1e14_per_cm2": {"Dy": 3.63, "Hg": 3.63}, "method": "Learned potentials made this structure. NEP89 quenched the two films, and PET-MAD relaxed them, and then, with every mass set to 25 u, melted the middle of the stack at 5000 K, held it at 3200 K for 4.5 ps, cooled it to 1400 K in 9 ps and then to 100 K, and relaxed it. r²SCAN in our DFT code at 500 eV (PAW, Γ point, dipole correction) then relaxed it for up to 12 steps, towards 0.12 eV/Å. Atoms tagged 0 stayed where the potentials put them, and those tagged 2 moved as one body. The undoped stacks' and crystalline oxides' values were calculated beforehand in our DFT code, with the same PAW files. A threshold shift is the vacuum step of a blank, which is the same stack with a layer of HfO₂, less this stack's. The learned potential is poor for open 4f shells, so it melted Y in place of Dy, and only the DFT relaxation tells the two apart. There Dy is trivalent, with its 4f electrons held in the core, so their levels are left out of the gap.", "check_against_measurements": "This method missed its check: for six elements, differences between mean shifts were 0.32 V off, where 0.25 was allowed and predicting no change gives 0.44. That supports a large change's direction, and not its size. The other quantities are unchecked. Measured with Dy alone, in other stacks: about −0.25 V from a 1 nm cap, of which an unknown share reached the interface (Van Elshocht et al., Journal of Vacuum Science and Technology B 27, 209, 2009). No measured shift was compared for Hg.", "limits": "There is no silicon channel, gate metal or fixed charge, and the layer was put at the interface by hand. The potentials have no explicit long-range electrostatics. PET-MAD's energies favour large dipoles more than r²SCAN's do, so it probably exaggerates differences between layers. The slab's free faces can set its gap. The melt's height is fixed by an assumed volume for each oxide, which the added thickness mostly repeats.", "note": "This is one small glass. Its step scatters from glass to glass by 0.6 to 1.2 V, depending on the layer, so only the mean of many is a prediction. A state's shares are as our DFT code divides it among the atoms, and another division would give other shares.", "caution": "Some of these results are doubtful; see the notes after them.", "zero_of_the_shifts": "The blank only adds HfO₂ to HfO₂, which should shift nothing, yet its vacuum step lies 0.26 ± 0.05 V from that of the stack with no layer, for an unknown cause. So the zero of these shifts is unsure by about that much, and those from the blank were mostly more negative than the measured ones.", "r2SCAN": {"vacuum_step_hafnia_less_silica_eV": 0.579, "slab_gap_eV": 1.763, "highest_filled_state_shares": {"O": 0.92, "Si": 0.0, "Hf": 0.04, "Hg": 0.03, "Dy": 0.01}, "lowest_empty_state_shares": {"O": 0.5, "Si": 0.05, "Hf": 0.0, "Hg": 0.45, "Dy": 0.01}, "threshold_shift_V": -2.206, "largest_force_left_eV_per_angstrom": 0.117, "dopants": {"Dy": {"effective_coordination_number": 5.75, "oxygen_bond_angstrom": 2.279, "share_of_its_oxygens_on_Si": 0.24, "share_of_its_oxygens_on_Hf": 0.76}, "Hg": {"effective_coordination_number": 2.16, "oxygen_bond_angstrom": 2.045, "share_of_its_oxygens_on_Si": 0.78, "share_of_its_oxygens_on_Hf": 0.22}}, "Si_O_Si_bridges": 43, "oxygens_on_one_Si": 10, "O_O_bonds": 0}, "structure_from_the_learned_potentials": {"cell_angstrom": [10.5, 10.5, 29.0], "elements": "O O O Si O Si Si Si O O O O O O Si O Si Si O O O O O O Si O Si O O Si Si Si O Si O O O Si Si O O O O O O O O Si O O O Si O Si O O O O O O Si O Si O Si O Si O Si O Si O O O O O O O Hf O O O O O O Hf Hf Hf O Hf O Hf O O Hf O O O O O O O O O O Hf O O Hf O O O O Hf O Hf Hf O O O O Hf O Hf O O Hf O O O Hf Hf O O Hf Hf Hf Hf O Hf Hf O O Hf O O O Hg O O Dy O O O O Hg Dy O Dy Hg Dy Hg", "tags": "101000111111111001111000110001010101111100111011101011100000001001110000112112112122122211111222121211211222112211112222212112211111212222212221111111111111111111", "positions_angstrom": [[5.865, 7.705, 11.428], [4.009, 0.845, 5.663], [9.07, 2.177, 13.132], [4.506, 9.771, 5.778], [3.148, 3.468, 6.13], [2.521, 4.906, 6.727], [3.501, 4.924, 9.673], [8.33, 3.042, 8.93], [4.961, 9.957, 12.216], [6.301, 1.29, 14.594], [8.201, 10.142, 16.85], [8.974, 9.454, 14.261], [2.044, 5.029, 10.322], [8.944, 7.378, 12.268], [4.15, 0.763, 11.727], [4.399, 2.02, 8.023], [7.486, 9.611, 5.969], [5.147, 2.468, 9.376], [0.358, 9.923, 11.832], [2.777, 0.197, 10.993], [7.529, 9.556, 12.116], [7.993, 0.663, 5.828], [10.472, 0.589, 6.213], [8.596, 8.468, 5.555], [6.121, 9.291, 11.355], [8.025, 4.559, 12.334], [9.773, 7.464, 6.111], [3.448, 8.718, 5.067], [9.188, 4.302, 8.24], [1.764, 9.408, 11.224], [3.411, 1.947, 6.726], [8.874, 6.961, 10.717], [0.634, 7.739, 5.222], [9.099, 3.394, 12.103], [2.069, 1.305, 7.384], [1.442, 7.607, 14.573], [2.482, 8.487, 12.326], [8.216, 8.49, 13.202], [0.771, 5.268, 11.266], [6.682, 3.037, 9.016], [2.666, 6.396, 6.019], [0.243, 10.16, 8.608], [9.182, 8.355, 9.906], [4.082, 3.481, 10.006], [0.127, 3.904, 11.865], [9.349, 5.873, 6.038], [6.074, 9.709, 9.774], [2.25, 7.163, 13.224], [1.39, 8.409, 9.932], [8.902, 1.745, 8.106], [5.158, 1.419, 10.603], [9.834, 4.478, 6.752], [4.673, 5.794, 10.354], [4.804, 1.92, 14.532], [8.806, 2.71, 10.504], [1.863, 9.152, 6.907], [10.144, 7.732, 7.688], [6.03, 9.548, 5.196], [9.42, 3.087, 5.947], [0.948, 4.583, 6.901], [9.185, 1.55, 6.506], [3.348, 5.159, 8.084], [5.946, 6.733, 10.149], [7.209, 9.273, 7.532], [2.166, 7.961, 5.793], [4.003, 1.666, 13.047], [0.021, 8.587, 9.024], [7.505, 6.249, 10.158], [1.078, 0.036, 7.268], [4.611, 9.432, 7.376], [5.838, 8.989, 8.33], [5.655, 7.423, 8.719], [8.647, 2.547, 17.78], [0.24, 9.468, 18.352], [1.649, 4.308, 23.881], [5.745, 0.788, 20.262], [5.707, 7.753, 20.231], [4.088, 0.799, 23.931], [4.448, 4.293, 18.765], [0.505, 4.162, 20.154], [1.684, 2.562, 21.924], [9.95, 7.907, 16.511], [1.648, 0.808, 23.877], [6.901, 7.803, 23.882], [8.247, 0.439, 19.496], [5.526, 4.303, 22.408], [0.278, 4.305, 22.405], [8.194, 6.052, 23.505], [0.521, 0.806, 20.284], [9.608, 0.76, 18.077], [3.132, 0.828, 20.127], [1.931, 6.105, 19.767], [3.052, 8.079, 16.688], [4.091, 4.301, 23.932], [5.525, 0.801, 22.409], [9.339, 0.804, 23.933], [0.356, 6.017, 18.4], [1.686, 9.553, 21.923], [8.259, 7.978, 19.972], [9.342, 4.303, 23.931], [0.567, 7.787, 20.291], [2.508, 0.042, 17.837], [9.657, 2.556, 22.115], [3.631, 6.388, 13.485], [8.362, 4.654, 19.378], [8.192, 9.551, 23.507], [9.662, 9.556, 22.118], [4.409, 2.551, 22.118], [6.802, 9.536, 19.845], [3.052, 4.308, 20.234], [6.936, 6.054, 21.922], [9.66, 6.054, 22.112], [2.967, 7.977, 19.561], [4.387, 7.654, 18.022], [5.83, 4.387, 20.28], [9.99, 4.084, 18.323], [8.191, 2.553, 23.508], [4.411, 9.55, 22.115], [6.937, 9.548, 21.924], [6.9, 4.305, 23.878], [1.65, 7.802, 23.875], [4.346, 0.897, 18.505], [1.687, 6.05, 21.919], [9.751, 7.68, 18.617], [7.984, 6.993, 17.772], [4.411, 6.051, 22.115], [0.275, 0.807, 22.408], [4.92, 3.579, 14.623], [3.087, 2.739, 18.191], [0.522, 4.103, 16.437], [1.803, 9.698, 19.754], [1.887, 2.516, 19.895], [9.342, 7.802, 23.928], [0.118, 0.785, 16.103], [0.278, 7.802, 22.403], [5.529, 7.801, 22.408], [2.942, 6.05, 23.504], [2.941, 2.553, 23.506], [4.091, 7.8, 23.932], [7.037, 6.192, 19.653], [2.942, 9.55, 23.506], [6.934, 2.552, 21.925], [6.898, 0.802, 23.878], [7.916, 8.257, 16.143], [7.333, 7.631, 14.249], [5.869, 7.957, 16.427], [5.546, 2.562, 18.264], [0.977, 5.888, 15.634], [10.106, 5.97, 10.39], [5.616, 5.918, 18.235], [1.821, 2.189, 16.455], [5.296, 9.596, 18.384], [3.149, 5.801, 18.173], [3.745, 1.463, 15.672], [1.215, 6.15, 12.51], [9.789, 0.848, 10.975], [1.28, 9.203, 16.266], [0.568, 2.315, 18.32], [7.214, 2.565, 19.642], [6.418, 4.15, 13.468], [8.441, 0.942, 14.916], [4.831, 7.192, 14.874]]}, "structure_after_r2SCAN": {"cell_angstrom": [10.5, 10.5, 29.0], "elements": "O O O Si O Si Si Si O O O O O O Si O Si Si O O O O O O Si O Si O O Si Si Si O Si O O O Si Si O O O O O O O O Si O O O Si O Si O O O O O O Si O Si O Si O Si O Si O Si O O O O O O O Hf O O O O O O Hf Hf Hf O Hf O Hf O O Hf O O O O O O O O O O Hf O O Hf O O O O Hf O Hf Hf O O O O Hf O Hf O O Hf O O O Hf Hf O O Hf Hf Hf Hf O Hf Hf O O Hf O O O Hg O O Dy O O O O Hg Dy O Dy Hg Dy Hg", "tags": "101000111111111001111000110001010101111100111011101011100000001001110000112112112122122211111222121211211222112211112222212112211111212222212221111111111111111111", "positions_angstrom": [[5.76, 7.793, 11.416], [4.009, 0.845, 5.663], [8.938, 2.195, 13.041], [4.506, 9.771, 5.778], [3.148, 3.468, 6.13], [2.521, 4.906, 6.727], [3.474, 4.942, 9.682], [8.334, 3.043, 8.932], [4.968, 10.072, 12.233], [6.112, 1.547, 14.532], [7.973, 10.316, 16.814], [8.815, 9.72, 14.174], [2.005, 5.033, 10.304], [8.96, 7.507, 12.289], [4.122, 0.835, 11.688], [4.399, 2.02, 8.023], [7.486, 9.611, 5.969], [5.156, 2.502, 9.361], [0.438, 9.891, 11.851], [2.81, 0.209, 10.889], [7.53, 9.63, 11.95], [7.993, 0.663, 5.828], [10.472, 0.589, 6.213], [8.596, 8.468, 5.555], [6.063, 9.368, 11.323], [8.082, 4.667, 12.364], [9.773, 7.464, 6.111], [3.448, 8.718, 5.067], [9.188, 4.302, 8.24], [1.812, 9.417, 11.156], [3.411, 1.947, 6.726], [8.859, 7.009, 10.763], [0.634, 7.739, 5.222], [9.072, 3.451, 12.062], [2.069, 1.305, 7.384], [1.255, 7.889, 14.396], [2.588, 8.472, 12.192], [8.172, 8.651, 13.146], [0.743, 5.285, 11.269], [6.683, 3.061, 8.967], [2.666, 6.396, 6.019], [0.243, 10.16, 8.608], [9.173, 8.371, 9.896], [4.079, 3.507, 9.986], [0.126, 3.911, 11.876], [9.349, 5.873, 6.038], [5.993, 9.76, 9.739], [2.16, 7.272, 13.194], [1.399, 8.404, 9.883], [8.902, 1.745, 8.106], [5.187, 1.479, 10.603], [9.834, 4.478, 6.752], [4.63, 5.83, 10.364], [4.617, 2.164, 14.43], [8.778, 2.759, 10.497], [1.863, 9.152, 6.907], [10.144, 7.732, 7.688], [6.03, 9.548, 5.196], [9.42, 3.087, 5.947], [0.948, 4.583, 6.901], [9.185, 1.55, 6.506], [3.348, 5.159, 8.084], [5.902, 6.777, 10.182], [7.209, 9.273, 7.532], [2.166, 7.961, 5.793], [3.849, 1.766, 12.956], [0.011, 8.597, 9.024], [7.464, 6.318, 10.24], [1.078, 0.036, 7.268], [4.611, 9.432, 7.376], [5.838, 8.989, 8.33], [5.655, 7.423, 8.719], [8.382, 2.832, 17.604], [0.01, 9.79, 18.136], [1.304, 4.692, 23.646], [5.406, 1.19, 20.015], [5.387, 8.128, 19.955], [3.743, 1.183, 23.696], [4.162, 4.688, 18.529], [0.192, 4.552, 19.948], [1.339, 2.945, 21.69], [9.763, 8.192, 16.32], [1.303, 1.192, 23.643], [6.556, 8.186, 23.647], [7.939, 0.842, 19.371], [5.18, 4.686, 22.173], [-0.068, 4.688, 22.171], [7.849, 6.435, 23.271], [0.154, 1.161, 19.996], [9.438, 1.117, 18.102], [2.807, 1.23, 19.9], [1.63, 6.476, 19.568], [2.842, 8.561, 16.521], [3.746, 4.685, 23.697], [5.18, 1.184, 22.174], [8.993, 1.188, 23.699], [0.095, 6.347, 18.189], [1.341, 9.936, 21.689], [7.917, 8.375, 19.642], [8.996, 4.687, 23.697], [0.247, 8.137, 20.07], [2.168, 0.506, 17.607], [9.312, 2.94, 21.881], [3.461, 6.433, 13.597], [8.042, 4.966, 19.22], [7.847, 9.935, 23.272], [9.317, 9.94, 21.883], [4.064, 2.935, 21.884], [6.484, 9.938, 19.609], [2.753, 4.694, 20.009], [6.59, 6.437, 21.688], [9.315, 6.437, 21.878], [2.661, 8.375, 19.382], [4.117, 8.048, 17.88], [5.507, 4.772, 20.043], [9.652, 4.453, 18.123], [7.846, 2.937, 23.274], [4.065, 9.934, 21.881], [6.592, 9.931, 21.69], [6.555, 4.689, 23.644], [1.305, 8.185, 23.64], [4.047, 1.311, 18.254], [1.341, 6.434, 21.685], [9.502, 8.021, 18.411], [7.828, 7.12, 17.53], [4.066, 6.434, 21.881], [-0.071, 1.19, 22.174], [4.753, 3.819, 14.365], [2.796, 3.156, 17.967], [0.139, 4.412, 16.203], [1.546, 10.086, 19.543], [1.617, 2.945, 19.687], [8.997, 8.185, 23.693], [-0.174, 1.126, 15.998], [-0.068, 8.186, 22.169], [5.184, 8.184, 22.174], [2.596, 6.434, 23.269], [2.595, 2.936, 23.272], [3.745, 8.184, 23.697], [6.745, 6.54, 19.422], [2.597, 9.933, 23.271], [6.589, 2.935, 21.691], [6.552, 1.185, 23.644], [7.689, 8.476, 16.018], [7.208, 7.808, 14.117], [5.663, 8.334, 16.303], [5.264, 2.962, 18.005], [0.62, 6.213, 15.464], [10.053, 5.978, 10.413], [5.35, 6.285, 17.982], [1.529, 2.528, 16.281], [4.975, 10.012, 18.157], [2.872, 6.222, 17.982], [3.54, 1.807, 15.58], [1.165, 6.22, 12.47], [9.646, 0.791, 11.25], [1.012, 9.56, 16.053], [0.298, 2.739, 18.135], [6.899, 2.929, 19.429], [6.37, 4.305, 13.362], [8.235, 1.178, 15.003], [4.637, 7.384, 14.878]]}, "notes_on_the_results": {"known_limit": "Where our DFT code holds a lanthanide's 4f shell in the core, it uses pslibrary's PAW files with an added f projector. That projector was set by agreement with VASP, so a repeat in VASP isn't wholly independent. "}, "run_times": ["melt and quench of 2 cells with the learned potential PET-MAD, 64 runs (162 atoms): 2,277 to 5,205 s each on 4 vCPUs (AMD EPYC, Intel Xeon).", "r²SCAN relaxation in our DFT code, 122 runs (162 atoms): 187 to 1,549 s each on 16 vCPUs (AMD EPYC, Intel Xeon).", "HSE06 single point in our DFT code, 3 runs (162 atoms): 560 to 1,473 s each on 16 vCPUs (AMD EPYC, Intel Xeon)."]}